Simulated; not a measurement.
{"formula": "Ni4IrPd3", "space_group": "I4/mmm", "property": "orbital make-up of the electronic states", "method": {"name": "r²SCAN, with Löwdin's projections of the states", "program": "our DFT code", "known_error": "In our tests on 61 crystals, our DFT code and VASP agreed within 0.05 eV on a centre and 1 point on a share nine times in ten, but another choice of orbitals often changes a share by 10 to 60% of itself, and typically moves a centre by 0.1 eV, or by 0.3 for an early metal's d and 0.7 for a metal's p."}, "notes": ["Our DFT code projects the states on free atoms' orbitals, made orthogonal by Löwdin's method, and our own script averages over energy, so counts and shares are approximate.", "A shell's centre is the mean energy of the middle 80% of its filled states, over all its element's atoms, and its marks are the means around their 10% and 90% points. Its count includes its share of the bonds, so a formally empty shell has one too.", "Energies are from the Fermi level, and states are counted down to −12 eV. A shell may have gaps between its marks, so its centre is a mean and needn't be a level. Weight in a distant band can pull a mark far out, and the centre too.", "Densities of states are of both spins, and are converged to about 5%, except beside narrow peaks and in dips. Those at the Fermi level are averaged over about 0.1 eV, so beside a steep edge they take in its tail.", "The rest of the states lies in shells that aren't named, such as most elements' outer s, or in no orbital, as between the atoms. Most metals' empty p shells aren't projected on, so their neighbours' counts and shares take in part of that weight.", "These states are calculated without spin–orbit coupling, which would split Ir 5d.", "The remaining notes are on the crystal's structure and ground state.", "The magnetic orders were compared without spin–orbit coupling, which is strong on Ir, and can change which is lowest.", "r²SCAN can give a metal moments that are too large, or that the real one lacks, and can choose the wrong order."], "values": {"filled_shells": {"Ni 3d": {"electrons_per_atom": 8.7, "centre_eV": -2.09, "lower_mark_eV": -4.3, "upper_mark_eV": -0.6}, "Ir 5d": {"electrons_per_atom": 8.0, "centre_eV": -3.23, "lower_mark_eV": -5.6, "upper_mark_eV": -0.7}, "Pd 4d": {"electrons_per_atom": 9.3, "centre_eV": -3.34, "lower_mark_eV": -5.4, "upper_mark_eV": -1.1}}, "states_at_the_fermi_level_per_eV_per_atom": 0.92, "mean_states_per_eV_per_atom_in_ranges_from_the_fermi_level": {"−1.5 to 0 eV": 1.7, "−0.3 to 0 eV": 1.04, "0 to 0.3 eV": 0.9, "0 to 1.5 eV": 0.66}, "shares_at_the_fermi_level_percent": {"Ni 3d": 60, "Pd 4d": 16, "Ir 5d": 13, "the rest": 11}, "states_at_the_fermi_level_per_eV_per_atom_of_its_element": {"Ni 3d": 1.11, "Ir 5d": 0.94, "Pd 4d": 0.39}}, "structure": {"cell": {"a": 3.824, "c": 14.068}, "sites": [["Ni", "8g", 0, 0.5, 0.1223], ["Ir", "2a", 0, 0, 0], ["Pd", "2b", 0, 0, 0.5], ["Pd", "4e", 0, 0, 0.2521]], "relaxed_in": "r²SCAN", "starting_structure": "a calculated one from the Alexandria database"}, "ground_state": {"method": "r²SCAN", "program": "our DFT code", "energy_above_hull_meV_per_atom": 72, "magnetic_order": "ferromagnetic"}, "notes_on_the_results": {"notes": ["Within 1.5 eV of the Fermi level the density of states, per eV and atom and averaged over about 0.1 eV, is highest (2.60) at −1.30 eV. Within 1.5 eV of the Fermi level it is lowest (0.22) at +1.40 eV."]}, "run_times": {"this_property": ["Our DFT code, r²SCAN single point with density of states (8 atoms, 10×10×10 k-mesh, 18×18×18 k-mesh for the density of states, spin-polarised): 57 s on 16 vCPUs (AMD EPYC)."]}}